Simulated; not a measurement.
{"formula": "C2H4Cl2", "space_group": "Pnma", "property": "Bader charges", "method": {"name": "r²SCAN+rVV10, with Bader's analysis of the density", "program": "our DFT code", "known_error": "In our tests on over 100 crystals, our DFT code's and VASP's mean charges of an element differed by 0.01 e in the median, and by about 0.3 e at most, in perchlorates, where our DFT code's match a calculation with all the electrons."}, "notes": ["Sites are numbered by element in the order of the structure's list, and are given only where an element's atoms differ by 0.05 e or more.", "A Bader charge is not an oxidation state: in a salt it's usually smaller, and in an alloy it also counts how the atoms share the space.", "Our own script averages the atoms' charges, and gives any maximum of the density on a bond between two like atoms of a non-metal or metalloid to those atoms.", "The remaining notes are on the crystal's structure and ground state.", "In a crystal of molecules, the gap in r²SCAN+rVV10 was typically 35 to 45% narrower than by G₀W₀ in our tests."], "structure": {"cell": {"a": 7.489, "b": 9.211, "c": 5.754}, "sites": [["C", "4c", 0.0659, 0.25, 0.0924], ["C", "4c", 0.1769, 0.25, 0.8754], ["H", "4c", 0.3189, 0.25, 0.9185], ["H", "4c", 0.4226, 0.25, 0.4393], ["H", "8d", 0.1457, 0.1535, 0.7732], ["Cl", "8d", 0.1099, 0.0915, 0.2649]], "relaxed_in": "r²SCAN+rVV10", "starting_structure": "a measured one from the Crystallography Open Database"}, "values": {"mean_charges_e": {"C": 0.11, "H": 0.07, "Cl": -0.26}, "charges_of_unlike_sites_e": {"C1": 0.23, "C2": 0.0, "H1": 0.04, "H2": 0.13, "H3": 0.06}, "mean_basin_volumes_Å3": {"C": 8.7, "H": 6.2, "Cl": 28.6}}, "ground_state": {"method": "r²SCAN+rVV10", "program": "our DFT code", "energy_above_hull_meV_per_atom": 91, "magnetic_order": "none"}, "notes_on_the_results": {"notes": ["The remaining notes are on the crystal's structure and ground state.", "Its volume ends 6% smaller than in the measured structure from which it began. The calculation leaves out thermal and zero-point expansion."]}, "run_times": {"this_property": ["Our DFT code, r²SCAN+rVV10 single point with Bader charges (32 atoms, 96 k-points): 15 s on 16 vCPUs (AMD EPYC)."]}}